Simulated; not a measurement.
{"formula": "Ca3Am2Sb3O14", "space_group": "C2/m", "property": "relaxed structure and formation energy", "method": {"name": "r²SCAN", "program": "dft", "known_error": "On compounds of Pa to Cm in our tests, with or without rVV10, it missed over 50 measured formation enthalpies by 0.07 to 0.08 eV per atom and 147 volumes by 2.2% on average."}, "notes": ["DFT took every step of the relaxation. No distortion of lower symmetry was looked for, except any that an order of spins or orbitals brings, so the crystal may be unstable against one.", "The values with spin–orbit coupling rest on a further run, with no atom moved and the spins started along c. All the others leave it out. With Pa to Cm we haven't tested the coupling's effect on the formation energy against measurement, and it can differ much between functionals and between programs.", "The hull is built from a list of measured and predicted phases of these elements, in the same method. Most of those were relaxed by a learned potential and then loosely by DFT, which in a few left the potential's cell as it was.", "In our tests the cohesive energies of Th to Cm missed by up to 1 eV per atom.", "The density takes Am's mass number as 243.", "The states at the Fermi level are averaged over about 0.1 eV.", "A label such as Ca1 counts that element's sites, in the structure's order.", "Our list of phases has no other structure of this formula, so none was compared.", "Nearly all the compounds of Am from which the hull is built are copies of like elements' compounds, so a missing competing phase is likelier than usual.", "A partly filled 5f shell has several states in r²SCAN, and a calculation can end in one that is up to 0.1 eV per atom above the lowest, with another gap and another ranking of the magnetic orders. In our tests against measurement, r²SCAN bound trivalent americium too weakly, by about 0.8 eV for each Am atom, and tetravalent by 0.4. So it can make americium divalent where it really isn't.", "The moments on americium are the spins alone, without the orbital moment, which opposes the spin and is usually as large or larger. The real moments on americium, and their order, may be quite different, or they may vanish.", "Americium has no stable isotope, so this crystal is radioactive.", "r²SCAN can give a metal moments that are too large, or that the real one lacks, and can choose the wrong order."], "caution": "Some of these results are doubtful; see the notes after them.", "structure": {"cell": {"a": 12.81, "b": 7.43, "c": 7.367, "beta": 124.32}, "sites": [["Ca", "2a", 0, 0, 0], ["Ca", "2b", 0, 0.5, 0], ["Ca", "2c", 0, 0, 0.5], ["Am", "4f", 0.25, 0.25, 0.5], ["Sb", "2d", 0, 0.5, 0.5], ["Sb", "4e", 0.25, 0.25, 0], ["O", "4i", 0.1333, 0, 0.392], ["O", "4i", 0.1852, 0, 0.9097], ["O", "4i", 0.3997, 0, 0.6261], ["O", "8j", 0.112, 0.2986, 0.6839], ["O", "8j", 0.1404, 0.267, 0.1046]], "relaxed_in": "r²SCAN", "before_relaxation": {"source": "a guess, made by putting other elements into another crystal's structure, with its cell estimated from like compounds, by learned potentials and a fit to DFT's volumes", "space_group": "C2/m", "cell": {"a": 12.885, "b": 7.477, "c": 7.401, "beta": 124.68}, "sites": [["Ca", "2a", 0, 0, 0], ["Ca", "2b", 0, 0.5, 0], ["Ca", "2c", 0, 0, 0.5], ["Am", "4f", 0.25, 0.25, 0.5], ["Sb", "2d", 0, 0.5, 0.5], ["Sb", "4e", 0.25, 0.25, 0], ["O", "4i", 0.1311, 0, 0.3903], ["O", "4i", 0.1876, 0, 0.9082], ["O", "4i", 0.4011, 0, 0.6258], ["O", "8j", 0.1114, 0.2995, 0.6852], ["O", "8j", 0.1404, 0.265, 0.103]]}}, "values": {"formation_energy_eV_per_atom": -2.575, "energy_above_hull_meV_per_atom": 0, "cohesive_energy_eV_per_atom": 5.22, "band_gap_eV": 0.0, "states_at_fermi_level_per_eV_per_atom": 0.23, "unenhanced_sommerfeld_coefficient_mJ_per_K2_per_mol_of_atoms": 0.55, "density_g_per_cm3": 6.86, "volume_Å3_per_atom": 13.16, "magnetic_order": "ferromagnetic", "kind_of_order_is_decided_in_this_method": false, "net_moment_μB_per_formula_unit": 11.0, "formation_energy_with_spin_orbit_eV_per_atom": -2.593, "band_gap_with_spin_orbit_eV": 0.0, "states_at_fermi_level_with_spin_orbit_per_eV_per_atom": 0.2, "dimensions_of_bonding": 3, "is_polar": false, "nearest_neighbours_Å": {"Sb–O": 1.95, "Am–O": 2.23, "Ca–O": 2.25}, "neighbours": {"Ca1": "8 O (2 at 2.39, 4 at 2.49 and 2 at 2.80 Å) [distorted CaO₈ cube]", "Ca2": "6 O at 2.29 Å [CaO₆ octahedron, angles 78 to 102°]", "Ca3": "8 O (2 at 2.25, 4 at 2.57 and 2 at 2.58 Å, the nearest two 180° apart) [distorted CaO₈ hexagonal bipyramid]", "Am": "8 O (6 at 2.23 to 2.45 and 2 at 2.79 Å) [distorted AmO₈ cube]", "Sb1 and Sb2": "6 O at 1.95 to 2.01 Å [SbO₆ octahedron, angles 81 to 99°]", "O1": "2 Am at 2.23 Å and 2 Ca at 2.25 and 2.39 Å", "O2": "2 Sb at 1.99 Å (138° apart) and 2 Ca at 2.58 and 2.80 Å", "O3": "1 Sb at 1.96 Å, 1 Ca at 2.29 Å and 2 Am at 2.45 Å", "O4": "2 Sb at 1.98 and 2.01 Å (139° apart), 1 Ca at 2.57 Å and 1 Am at 2.79 Å", "O5": "1 Sb at 1.95 Å, 2 Ca at 2.29 and 2.49 Å and 1 Am at 2.42 Å"}, "shortest_distances_of_other_pairs_Å": {"Ca–Ca": 3.68, "Ca–Sb": 3.68, "Am–Sb": 3.68, "Ca–Am": 3.7, "Am–Am": 3.71, "Sb–Sb": 3.71}, "lowest_mixture_of_other_formulas": [{"formula": "Ca2Sb2O7", "space_group": "Imma", "share_of_atoms": 0.731, "formation_energy_eV_per_atom": -2.36, "structure_is_from": "the Materials Project"}, {"formula": "Am9O16", "space_group": "P-1", "share_of_atoms": 0.218, "formation_energy_eV_per_atom": -3.191, "structure_is_by_analogy": true}, {"formula": "Am6SbO12", "space_group": "R-3", "share_of_atoms": 0.033, "formation_energy_eV_per_atom": -2.997, "structure_is_by_analogy": true}, {"formula": "Ca2AmSbO6", "space_group": "Pc", "share_of_atoms": 0.018, "formation_energy_eV_per_atom": -2.763, "structure_is_by_analogy": true}], "energy_above_that_mixture_meV_per_atom": -5}, "notes_on_the_results": {"notes": ["Through its 8 O, Ca1 shares edges with 4 Ca, 4 Am and 4 Sb. Through its 6 O, Ca2 shares edges with 2 Ca and 4 Am, and corners with 6 Sb. Through its 8 O, Ca3 shares edges with 2 Ca, 4 Am and 6 Sb. Through its 8 O, Am shares edges with 6 Ca, 2 Am and 4 Sb. Through its 6 O, Sb1 shares edges with 2 Ca and 4 Am, and corners with 2 Ca and 4 Sb (Sb–O–Sb 139°). Through its 6 O, Sb2 shares edges with 4 Ca and 2 Am, and corners with 2 Ca and 4 Sb (Sb–O–Sb 138 to 139°).", "The formation energy is relative to fcc Ca, distorted double hcp Am (antiferromagnetic in r²SCAN, unlike the real metal), rhombohedral Sb and O₂ molecules.", "The relaxed crystal is itself among the listed phases, one built by analogy with a form of Ca₃Pr₂Sb₃O₁₄.", "The magnetic order is undecided, since the lowest states are too close to rank with confidence.", "Its Fermi level lies about 0.2 eV above a gap of about 0.3 eV, with 1 electron between them for every 22 atoms, and about 0.3 eV below a gap of about 0.4 eV, with 1 hole between them for every 22 atoms. r²SCAN puts the filled 5f levels of americium too high and the empty ones too low, which can close a gap, and then makes its magnetic order unreliable. Such salts are usually insulators, so the real crystal may well have a gap."]}, "run_times": {"relaxation_and_ground_state": ["r²SCAN single point (22 atoms, 3×3×3 k-mesh, spin-polarised): 52 s on 4 vCPUs (Intel Xeon).", "r²SCAN single point, 18 runs (spin-polarised): from 32 s (22 atoms, 105 k-points, light settings) to 5.0 min (88 atoms, 32 k-points, light settings) on 16 vCPUs, summing to 32 min.", "r²SCAN relaxation (22 atoms, 5×5×5 k-mesh, spin-polarised, 7 steps): 3.7 min on 16 vCPUs (Intel Xeon).", "r²SCAN single point with band energies, 3 runs (22 atoms, 320 k-points, spin-polarised): from 2.3 min (bands at 15 k-points) to 4.8 min (bands at 239 k-points) on 16 vCPUs (Intel Xeon), summing to 10 min.", "r²SCAN single point with density of states (22 atoms, 4×4×4 k-mesh, 8×8×8 k-mesh for the density of states, spin-polarised): 73 s on 16 vCPUs (Intel Xeon).", "r²SCAN+SOC single point with density of states (22 atoms, 4×4×4 k-mesh, 8×8×8 k-mesh for the density of states): 18 min on 16 vCPUs (Intel Xeon).", "Together these used 17 vCPU-hours."]}}